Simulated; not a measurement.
{"series": "The ions of RhBrₙ, in the gas", "what_changes": "the number of Br ligands, n", "about": "These values are gathered from the members' own records, and the series may have further members that aren't given here. A pair of members is compared in the methods that have both. The methods disagree on it if two put it in opposite orders, each by more than any stated margin, and it's otherwise too close to tell if one is within that margin. Signs are counted likewise. A percentage is null where the mean size is within the margin. Agreement between methods doesn't show that they're right.", "quantities": [{"quantity": "the vertical ionisation energy, in eV", "methods_and_checks": ["Single points in PySCF, in a triple-zeta basis with diffuse functions (quadruple zeta for CCSD(T)), on ωB97X-D3(BJ) structures, with a shared spin–orbit shift and, unless the value is vertical, zero-point energy. A member may never have been made. The check that follows covers only the members that are marked as within it. On 24 measured vertical ionisation energies of transition metals' compounds (d⁰ and d¹⁰ halides and oxides, metallocenes and two carbonyls), ωB97M-V is off by a mean of 0.22 eV (2.3%), which passes the limit of 5% that was set beforehand, as do its trends."], "members": [{"member": "RhBr", "note": "The spin–orbit shift, which is only rough for a transition metal's ions, is 0.16 eV for this value.", "ωB97M-V": 8.8, "PBE0-D3(BJ)": 8.69, "r²SCAN-D4": 8.59, "B2GP-PLYP-D3(BJ)": 8.83, "CCSD(T)": 8.78}, {"member": "RhBr2", "ωB97M-V": 9.92, "PBE0-D3(BJ)": 9.52, "r²SCAN-D4": 9.23, "B2GP-PLYP-D3(BJ)": 9.64, "CCSD(T)": 9.71}, {"member": "RhBr3", "note": "The methods disagree on the spin of RhBr3: the triplet is lower in PBE0-D3(BJ) and r²SCAN-D4, by up to 0.19 eV. The relaxed RhBr3 is taken as the singlet in every method. The methods disagree on the spin of RhBr3: the quintet is lower in r²SCAN-D4, by up to 0.06 eV. The relaxed RhBr3 is taken as the singlet in every method. Its own record has more doubts.", "ωB97M-V": 9.64, "PBE0-D3(BJ)": 9.31, "r²SCAN-D4": 9.05, "B2GP-PLYP-D3(BJ)": 9.91, "CCSD(T)": 9.39}, {"member": "RhBr4", "note": "In ωB97M-V, RhBr4⁺ at the neutral's structure is a mixture of spins (⟨S²⟩ is 0.35, against 0.00 for a pure singlet), and no energy is corrected for that.", "ωB97M-V": 9.72, "PBE0-D3(BJ)": 9.38, "r²SCAN-D4": 9.08, "B2GP-PLYP-D3(BJ)": 8.97, "CCSD(T)": 9.39}], "agreement": {"margin": 0.05, "all methods": {"on_each_member's_sign": {"agree": 4, "disagree": 0}, "on_each_pair's_order": {"agree": 4, "disagree": 2}}, "PBE0-D3(BJ) against ωB97M-V": {"on_each_member's_sign": {"agree": 4, "disagree": 0}, "on_each_pair's_order": {"agree": 6, "disagree": 0}, "mean_difference": -0.295, "mean_absolute_difference_as_percent_of_the_mean_size": 3.1, "mean_absolute_difference_in_changes_between_members_as_percent_of_their_mean_size": 25.6}, "r²SCAN-D4 against ωB97M-V": {"on_each_member's_sign": {"agree": 4, "disagree": 0}, "on_each_pair's_order": {"agree": 5, "disagree": 0, "too_close_to_tell": 1}, "mean_difference": -0.533, "mean_absolute_difference_as_percent_of_the_mean_size": 5.6, "mean_absolute_difference_in_changes_between_members_as_percent_of_their_mean_size": 43.3}, "B2GP-PLYP-D3(BJ) against ωB97M-V": {"on_each_member's_sign": {"agree": 4, "disagree": 0}, "on_each_pair's_order": {"agree": 4, "disagree": 2}, "mean_difference": -0.183, "mean_absolute_difference_as_percent_of_the_mean_size": 3.5, "mean_absolute_difference_in_changes_between_members_as_percent_of_their_mean_size": 98.0}, "CCSD(T) against ωB97M-V": {"on_each_member's_sign": {"agree": 4, "disagree": 0}, "on_each_pair's_order": {"agree": 5, "disagree": 0, "too_close_to_tell": 1}, "mean_difference": -0.203, "mean_absolute_difference_as_percent_of_the_mean_size": 2.1, "mean_absolute_difference_in_changes_between_members_as_percent_of_their_mean_size": 28.2}}}, {"quantity": "the adiabatic ionisation energy, in eV", "methods_and_checks": ["Single points in PySCF, in a triple-zeta basis with diffuse functions (quadruple zeta for CCSD(T)), on ωB97X-D3(BJ) structures, with a shared spin–orbit shift and, unless the value is vertical, zero-point energy. A member may never have been made. Each ion has the lowest form that any start reached. Other isomers weren't searched for, and may lie lower. The check that follows covers only the members that are marked as within it. On 23 measured adiabatic ionisation energies of transition metals' compounds (small oxides, carbonyls, Cp compounds and three monofluorides), ωB97M-V is off by a mean of 0.22 eV (2.9%), which passes the limit of 5% that was set beforehand, as do its trends."], "members": [{"member": "RhBr", "note": "The spin–orbit shift, which is only rough for a transition metal's ions, is 0.16 eV for this value.", "ωB97M-V": 8.78, "PBE0-D3(BJ)": 8.65, "r²SCAN-D4": 8.55, "B2GP-PLYP-D3(BJ)": 8.74, "CCSD(T)": 8.72}, {"member": "RhBr2", "note": "The methods disagree on the spin of RhBr2⁺: the singlet is lower in B2GP-PLYP-D3(BJ), by up to 0.17 eV. The relaxed RhBr2⁺ is taken as the triplet in every method. The methods disagree on the spin of RhBr2⁺: the quintet is lower in PBE0-D3(BJ) and r²SCAN-D4, by up to 0.16 eV. The relaxed RhBr2⁺ is taken as the triplet in every method. Its own record has more doubts.", "ωB97M-V": 9.69, "PBE0-D3(BJ)": 9.54, "r²SCAN-D4": 9.36, "B2GP-PLYP-D3(BJ)": 9.49, "CCSD(T)": 9.49}, {"member": "RhBr3", "note": "The methods disagree on the spin of RhBr3: the triplet is lower in PBE0-D3(BJ) and r²SCAN-D4, by up to 0.19 eV. The relaxed RhBr3 is taken as the singlet in every method. The methods disagree on the spin of RhBr3: the quintet is lower in r²SCAN-D4, by up to 0.06 eV. The relaxed RhBr3 is taken as the singlet in every method. Its own record has more doubts.", "ωB97M-V": 9.73, "PBE0-D3(BJ)": 9.19, "r²SCAN-D4": 8.83, "B2GP-PLYP-D3(BJ)": 9.17, "CCSD(T)": 9.41}, {"member": "RhBr4", "ωB97M-V": 9.37, "PBE0-D3(BJ)": 9.1, "r²SCAN-D4": 8.84, "B2GP-PLYP-D3(BJ)": 8.76, "CCSD(T)": 9.11}], "agreement": {"margin": 0.05, "all methods": {"on_each_member's_sign": {"agree": 4, "disagree": 0}, "on_each_pair's_order": {"agree": 3, "disagree": 0, "too_close_to_tell": 3}}, "PBE0-D3(BJ) against ωB97M-V": {"on_each_member's_sign": {"agree": 4, "disagree": 0}, "on_each_pair's_order": {"agree": 5, "disagree": 0, "too_close_to_tell": 1}, "mean_difference": -0.272, "mean_absolute_difference_as_percent_of_the_mean_size": 2.9, "mean_absolute_difference_in_changes_between_members_as_percent_of_their_mean_size": 42.6}, "r²SCAN-D4 against ωB97M-V": {"on_each_member's_sign": {"agree": 4, "disagree": 0}, "on_each_pair's_order": {"agree": 4, "disagree": 0, "too_close_to_tell": 2}, "mean_difference": -0.497, "mean_absolute_difference_as_percent_of_the_mean_size": 5.3, "mean_absolute_difference_in_changes_between_members_as_percent_of_their_mean_size": 69.7}, "B2GP-PLYP-D3(BJ) against ωB97M-V": {"on_each_member's_sign": {"agree": 4, "disagree": 0}, "on_each_pair's_order": {"agree": 4, "disagree": 0, "too_close_to_tell": 2}, "mean_difference": -0.352, "mean_absolute_difference_as_percent_of_the_mean_size": 3.8, "mean_absolute_difference_in_changes_between_members_as_percent_of_their_mean_size": 65.3}, "CCSD(T) against ωB97M-V": {"on_each_member's_sign": {"agree": 4, "disagree": 0}, "on_each_pair's_order": {"agree": 5, "disagree": 0, "too_close_to_tell": 1}, "mean_difference": -0.21, "mean_absolute_difference_as_percent_of_the_mean_size": 2.2, "mean_absolute_difference_in_changes_between_members_as_percent_of_their_mean_size": 26.5}}}, {"quantity": "the adiabatic electron affinity, in eV", "methods_and_checks": ["Single points in PySCF, in a triple-zeta basis with diffuse functions (quadruple zeta for CCSD(T)), on ωB97X-D3(BJ) structures, with a shared spin–orbit shift and, unless the value is vertical, zero-point energy. A member may never have been made. Each ion has the lowest form that any start reached. Other isomers weren't searched for, and may lie lower. The check that follows covers only the members that are marked as within it. On 36 measured adiabatic electron affinities of transition metals' compounds (mostly oxides and carbonyls, with only two halides), ωB97M-V is off by a mean of 0.20 eV (9.8%), which passes the limit of 12% that was set beforehand, as do its trends."], "members": [{"member": "RhBr", "note": "In the reference determinant of CCSD(T), RhBr⁻ is a mixture of spins (⟨S²⟩ is 1.49, against 0.75 for a pure doublet), which makes CCSD(T) less sure.", "ωB97M-V": 1.59, "PBE0-D3(BJ)": 1.55, "r²SCAN-D4": 1.68, "B2GP-PLYP-D3(BJ)": 1.67, "CCSD(T)": 1.64}, {"member": "RhBr2", "ωB97M-V": 3.55, "PBE0-D3(BJ)": 3.3, "r²SCAN-D4": 3.27, "B2GP-PLYP-D3(BJ)": 3.59, "CCSD(T)": 3.54}, {"member": "RhBr3", "note": "The methods disagree on the spin of RhBr3: the triplet is lower in PBE0-D3(BJ) and r²SCAN-D4, by up to 0.19 eV. The relaxed RhBr3 is taken as the singlet in every method. The methods disagree on the spin of RhBr3: the quintet is lower in r²SCAN-D4, by up to 0.06 eV. The relaxed RhBr3 is taken as the singlet in every method. Its own record has more doubts.", "ωB97M-V": 4.2, "PBE0-D3(BJ)": 4.08, "r²SCAN-D4": 3.93, "B2GP-PLYP-D3(BJ)": 3.73, "CCSD(T)": 4.04}, {"member": "RhBr4", "note": "The methods disagree on the spin of RhBr4⁻: the singlet is lower in B2GP-PLYP-D3(BJ), by up to 0.02 eV. The relaxed RhBr4⁻ is taken as the triplet in every method.", "ωB97M-V": 4.64, "PBE0-D3(BJ)": 4.4, "r²SCAN-D4": 4.21, "B2GP-PLYP-D3(BJ)": 4.11, "CCSD(T)": 4.45}], "agreement": {"margin": 0.05, "all methods": {"on_each_member's_sign": {"agree": 4, "disagree": 0}, "on_each_pair's_order": {"agree": 6, "disagree": 0}}, "PBE0-D3(BJ) against ωB97M-V": {"on_each_member's_sign": {"agree": 4, "disagree": 0}, "on_each_pair's_order": {"agree": 6, "disagree": 0}, "mean_difference": -0.162, "mean_absolute_difference_as_percent_of_the_mean_size": 4.6, "mean_absolute_difference_in_changes_between_members_as_percent_of_their_mean_size": 7.7}, "r²SCAN-D4 against ωB97M-V": {"on_each_member's_sign": {"agree": 4, "disagree": 0}, "on_each_pair's_order": {"agree": 6, "disagree": 0}, "mean_difference": -0.222, "mean_absolute_difference_as_percent_of_the_mean_size": 7.7, "mean_absolute_difference_in_changes_between_members_as_percent_of_their_mean_size": 16.0}, "B2GP-PLYP-D3(BJ) against ωB97M-V": {"on_each_member's_sign": {"agree": 4, "disagree": 0}, "on_each_pair's_order": {"agree": 6, "disagree": 0}, "mean_difference": -0.22, "mean_absolute_difference_as_percent_of_the_mean_size": 8.0, "mean_absolute_difference_in_changes_between_members_as_percent_of_their_mean_size": 23.9}, "CCSD(T) against ωB97M-V": {"on_each_member's_sign": {"agree": 4, "disagree": 0}, "on_each_pair's_order": {"agree": 6, "disagree": 0}, "mean_difference": -0.0775, "mean_absolute_difference_as_percent_of_the_mean_size": 2.9, "mean_absolute_difference_in_changes_between_members_as_percent_of_their_mean_size": 8.9}}}, {"quantity": "the peak of the total cross section for ionisation by electrons, in Å²", "methods_and_checks": ["The binary-encounter-Bethe (BEB) model, on PySCF's Hartree–Fock orbitals with its threshold moved to DFT's ionisation energy, or on G₀W₀'s levels from ωB97X-D3(BJ). Both have core potentials beyond Ne. On 1 measured peak cross section of a transition metal's compound, BEB on Hartree–Fock's levels is off by 0.30 Å² (2.0%), but that is too few to judge."], "members": [{"member": "RhBr", "BEB on Hartree–Fock's levels": 10.3, "BEB on G₀W₀'s levels": 11.5}, {"member": "RhBr2", "BEB on Hartree–Fock's levels": 12.7, "BEB on G₀W₀'s levels": 14.2}, {"member": "RhBr3", "note": "The methods disagree on the spin of RhBr3: the triplet is lower in PBE0-D3(BJ) and r²SCAN-D4, by up to 0.19 eV. The relaxed RhBr3 is taken as the singlet in every method. The methods disagree on the spin of RhBr3: the quintet is lower in r²SCAN-D4, by up to 0.06 eV. The relaxed RhBr3 is taken as the singlet in every method.", "BEB on Hartree–Fock's levels": 16.4, "BEB on G₀W₀'s levels": 18.6}, {"member": "RhBr4", "BEB on Hartree–Fock's levels": 18.8, "BEB on G₀W₀'s levels": 22.6}], "agreement": {"BEB on G₀W₀'s levels against BEB on Hartree–Fock's levels": {"on_each_member's_sign": {"agree": 4, "disagree": 0}, "on_each_pair's_order": {"agree": 6, "disagree": 0}, "mean_difference": 2.18, "mean_absolute_difference_as_percent_of_the_mean_size": 14.9, "mean_absolute_difference_in_changes_between_members_as_percent_of_their_mean_size": 29.1}}}, {"quantity": "the mean static electronic polarisability, in Å³", "methods_and_checks": ["ωB97M-V without its VV10 term, in PySCF, with all electrons in x2c-TZVPPall and diffuse functions. The polarisability is the electronic part alone, from the dipole in small static fields. The check that follows covers only the members that are marked as within it. On 16 measured polarisabilities (of hydrides, halides, three metallocenes and OsO4), ωB97M-V is off by a mean of 0.31 Å³ (3.6%), which passes the limit of 6% that was set beforehand, as do its trends."], "members": [{"member": "RhBr", "ωB97M-V": 9.38}, {"member": "RhBr2", "ωB97M-V": 13.1}, {"member": "RhBr3", "note": "The methods disagree on the spin of RhBr3: the triplet is lower in PBE0-D3(BJ) and r²SCAN-D4, by up to 0.19 eV. The relaxed RhBr3 is taken as the singlet in every method. The methods disagree on the spin of RhBr3: the quintet is lower in r²SCAN-D4, by up to 0.06 eV. The relaxed RhBr3 is taken as the singlet in every method.", "ωB97M-V": 15.9}, {"member": "RhBr4", "ωB97M-V": 21.1}]}]}